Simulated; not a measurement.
{"material": "Fddd TiSi₂(010) on Fm-3m Ag(111)", "family": "joints between two conductors", "design": {"substrate": "Ag", "film": "TiSi2", "fit": 1}, "method": "One abrupt interface between two stoichiometric slabs in vacuum, at 0 K, with the film strained to the substrate. Each crystal was relaxed beforehand in r²SCAN+rVV10 in VASP. The learned potential PET-MAD ranked its faces and endings, and with D3 chose the arrangement, and but for a ferromagnet set the film's thinning and inner displacements and each slab's far face, which DFT holds as they are. r²SCAN+rVV10 in our DFT code (PAW, 480 eV, dipole correction) relaxed up to 6 Å on each side of the interface, and the same atoms of each slab alone, for up to three pairs of endings. The values are those of the pair with the highest work of separation less what its two cuts cost in the potential.", "check_against_measurements": {"summary": "The works were compared with published values for 30 pairs. The 6 pairs of solid elements, whose values rest on estimated surface energies, were 0.27 J/m² off (root mean square), but the 24 of a metal on a carbide, nitride or boride, mostly measured as liquid drops and then raised by 28% (the median by which the solid metals' calculated surface energies exceed their liquids' measured surface tensions), were 1.3 J/m² too high on average, and their differences hardly beat predicting none (1.15 against 1.26 J/m²). The work functions of 41 faces, nearly all of elements, were 0.31 eV off, and 0.11 eV too low on average. Works between other compounds, and the distance, are unchecked. About a fifth of the library was added after this comparison: most of its magnets, ordered alloys and semimetals, every crystal of over 24 atoms, and those with Pr, Nd or a noble gas.", "properties": {"work of separation": {"bar": "missed, with an error in a change of 1.18 J/m², against a bar of 0.45 and 1.44 for predicting no change", "least_change_taken_as_resolved": "1.45 J/m²"}, "contact potential": {"bar": "missed, with an error in a change of 0.41 eV, against a bar of 0.30 and 0.82 for predicting no change", "least_change_taken_as_resolved": "0.45 eV"}}}, "warnings": ["Nothing tests whether the two crystals would react, or whether this interface could be grown. Other faces, endings or oxygen contents can give very different values."], "substrate": {"formula": "Ag", "space_group": "Fm-3m", "lattice_lengths_A": [4.083, 4.083, 4.083], "face": "(111)", "cells_in_the_ending": 1, "outer_planes_before_relaxing": "Ag, Ag at 2.4 Å", "bare_work_function_eV": 4.51}, "film": {"formula": "TiSi2", "space_group": "Fddd", "lattice_lengths_A": [4.777, 8.226, 8.508], "face": "(010)", "cells_in_the_ending": 1, "outer_planes_before_relaxing": "Si, Ti at 0.7 Å, Si at 1.4 Å, Si at 2.1 Å", "bare_work_function_eV": 4.61}, "fit": "1 cell of TiSi₂(010) on 3 of Ag(111), with [10-1] along [1-21], in 21.7 Å² and 33 atoms; the film is strained by +4.7% and +1.8% in the plane and −0.5% along its normal", "values": {"work_of_separation_J_per_m2": 2.27, "shortest_distance_across_A": 2.49, "contact_potential_eV": 0.1}, "standard_errors": {}, "definitions": {"work_of_separation_J_per_m2": "The energy to part the interface into two relaxed slabs, with the film still strained.", "shortest_distance_across_A": "The shortest distance between an atom of the substrate and one of the film.", "contact_potential_eV": "The film's work function less the substrate's, on the bare faces that join."}, "search": ["the learned potential PET-MAD, with D3's dispersion, relaxed 32 placings, and has a work of separation of 2.52 J/m² for this one", "TiSi₂ ends, before relaxing and in one cell of its face, in Si, Ti at 0.7 Å, Si at 1.4 Å, Si at 2.1 Å"], "other_endings": [], "bonding": "shortest distance across 2.49 Å (Si–Ag, the film's atom first); contacts within 1.17 times their covalent radii and 0.7 Å of both atoms' shortest: Si–Ag 23.1 per nm² at 2.49–2.95 Å, Ti–Ag 18.5 per nm² at 2.95–3.29 Å", "structure": {"cell_A": [[0.0, 5.0, 0.0], [-4.33, -2.5, 0.0], [0.0, 0.0, 35.84]], "symbols": "Ag Ag Ag Ag Ag Ag Ag Ag Ag Ag Ag Ag Ag Ag Ag Si Ti Si Si Ti Si Si Ti Si Si Ti Si Si Ti Si Si Ti Si", "substrate_atoms": 15, "positions_from_the_learned_potential_A": [[-2.89, 1.67, 6.71], [-2.89, -0.0, 9.07], [-1.44, 0.83, 11.42], [-2.91, 1.68, 13.77], [-2.91, 0.05, 16.04], [-4.33, -0.83, 6.71], [-4.33, 2.5, 9.07], [-2.89, 3.33, 11.42], [-4.33, -0.86, 13.77], [-0.01, 4.99, 16.5], [-1.44, 4.17, 6.71], [-1.44, 2.5, 9.07], [0.0, 3.33, 11.42], [-1.42, -0.82, 13.78], [-1.42, 2.43, 16.04], [-0.34, 1.79, 29.13], [-2.15, 3.71, 28.53], [-2.26, 1.24, 27.77], [-4.33, 2.49, 27.42], [-0.01, 2.52, 26.59], [-2.19, -1.26, 25.84], [-2.18, 1.25, 25.27], [-0.02, 0.0, 24.6], [-0.01, 2.5, 23.87], [-2.18, -1.25, 23.25], [-2.18, 1.25, 22.52], [-0.01, 0.0, 21.82], [-0.02, 2.51, 21.3], [-2.18, -1.24, 20.55], [-2.18, 1.26, 19.71], [-0.02, 0.0, 19.23], [-0.01, 2.5, 18.61], [-2.19, 3.72, 18.02]], "relaxed_positions_A": [[-2.89, 1.67, 6.71], [-2.89, -0.0, 9.07], [-1.44, 0.83, 11.42], [-2.9, 1.67, 13.77], [-2.92, 0.05, 16.04], [-4.33, -0.83, 6.71], [-4.33, 2.5, 9.07], [-2.89, 3.33, 11.42], [-4.32, -0.86, 13.78], [-0.01, 4.99, 16.49], [-1.44, 4.17, 6.71], [-1.44, 2.5, 9.07], [0.0, 3.33, 11.42], [-1.41, -0.82, 13.78], [-1.43, 2.44, 16.03], [-0.34, 1.78, 29.22], [-2.16, 3.71, 28.62], [-2.26, 1.23, 27.86], [-4.33, 2.49, 27.51], [-0.01, 2.52, 26.68], [-2.19, -1.26, 25.92], [-2.18, 1.25, 25.36], [-0.02, 0.0, 24.69], [-0.01, 2.5, 23.96], [-2.18, -1.25, 23.33], [-2.18, 1.25, 22.56], [-0.02, 0.0, 21.89], [-0.02, 2.5, 21.32], [-2.19, -1.25, 20.59], [-2.19, 1.25, 19.79], [-0.02, -0.0, 19.21], [-0.02, 2.5, 18.62], [-2.19, 3.73, 18.03]], "largest_force_eV_per_A": 0.023}, "run_times": ["structure search with the learned potential PET-MAD and D3 (33 atoms): 77 s on 16 vCPUs (Intel Xeon).", "r²SCAN+rVV10 relaxation of a slab in our DFT code, 3 runs (15 to 33 atoms): 15 to 74 s each on 16 vCPUs (AMD EPYC, Intel Xeon).", "r²SCAN+rVV10 single point of a slab in our DFT code, 3 runs (15 to 33 atoms): 11 to 83 s each on 16 vCPUs (AMD EPYC, Intel Xeon)."]}